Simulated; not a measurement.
{"formula": "Li4PdIrO6", "space_group": "C2", "property": "Bader charges", "method": {"name": "r²SCAN, with Bader's analysis of the density", "program": "our DFT code", "known_error": "In our tests on over 100 crystals, our DFT code's and VASP's mean charges of an element differed by 0.01 e in the median, and by about 0.3 e at most, in perchlorates, where our DFT code's match a calculation with all the electrons."}, "notes": ["Sites are numbered by element in the order of the structure's list, and are given only where an element's atoms differ by 0.05 e or more.", "A range is over the atoms of one site, which the magnetic order or its distortion makes unlike.", "A Bader charge is not an oxidation state: in a salt it's usually smaller, and in an alloy it also counts how the atoms share the space.", "Our own script averages the atoms' charges, and gives any maximum of the density on a bond between two like atoms of a non-metal or metalloid to those atoms.", "The values leave out spin–orbit coupling.", "The remaining notes are on the crystal's structure and ground state.", "The ground state's two gaps alone don't show whether spin–orbit coupling has inverted the bands.", "With spin–orbit coupling a gap in r²SCAN is usually too narrow, unless the bands are inverted, so it needn't be nearer the real one than the gap without.", "The magnetic orders were compared without spin–orbit coupling, which is strong on Ir, and can change which is lowest.", "r²SCAN can choose the wrong magnetic order, or give one to a crystal that really has none."], "caution": "The crystal's structure or ground state is in some doubt; see the notes after the results.", "structure": {"cell": {"a": 5.136, "b": 8.979, "c": 5.055, "beta": 109.64}, "sites": [["Li", "2a", 0, 0, 0], ["Li", "2a", 0, 0.3268, 0], ["Li", "2a", 0, 0.6493, 0], ["Li", "2b", 0, 0.156, 0.5], ["Pd", "2b", 0, 0.4915, 0.5], ["Ir", "2b", 0, 0.8239, 0.5], ["O", "4c", 0.2293, 0.6587, 0.7347], ["O", "4c", 0.2456, 0.8318, 0.269], ["O", "4c", 0.2492, 0.9856, 0.7352]], "relaxed_in": "r²SCAN", "starting_structure": "a calculated one from the Open Quantum Materials Database"}, "values": {"mean_charges_e": {"Li": 0.91, "Pd": 1.39, "Ir": 1.76, "O": -1.13}, "charges_of_unlike_sites_e": {"O1": {"from": -1.16, "to": -1.1}, "O2": {"from": -1.15, "to": -1.06}, "O3": -1.15}, "mean_basin_volumes_Å3": {"Li": 3.0, "Pd": 10.8, "Ir": 11.9, "O": 12.5}}, "ground_state": {"method": "r²SCAN", "program": "our DFT code", "energy_above_hull_meV_per_atom": 34, "magnetic_order": "ferromagnetic", "kind_of_order_is_decided_in_this_method": false}, "notes_on_the_results": {"notes": ["The remaining notes are on the crystal's structure and ground state.", "The magnetic order is undecided, since the lowest states are too close to rank with confidence.", "The gap depends on the order: in r²SCAN and on the same k-points, another state, with opposed spins and no net moment, has a gap that is 0.09 eV wider.", "A distortion to a lower symmetry strains the crystal by up to 1.0% and shifts atoms by up to 0.07 Å, which is averaged out in the structure that is given.", "Without a U, the gap in r²SCAN of a compound with moments on an open d shell can be several times too narrow."]}, "run_times": {"this_property": ["Our DFT code, r²SCAN single point with Bader charges (48 atoms, 128 k-points, spin-polarised): 8.3 min on 16 vCPUs (Intel Xeon)."]}}